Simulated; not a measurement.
{"formula": "RbNpF5", "space_group": "C2/c", "property": "relaxed structure and formation energy", "method": {"name": "r²SCAN", "program": "dft", "known_error": "On compounds of Pa to Cm in our tests, with or without rVV10, it missed over 50 measured formation enthalpies by 0.07 to 0.08 eV per atom and 147 volumes by 2.2% on average."}, "notes": ["The values with spin–orbit coupling rest on a further run, with no atom moved and the spins started along c. All the others leave it out. With Pa to Cm we haven't tested the coupling's effect on the formation energy against measurement, and it can differ much between functionals and between programs.", "The hull is built from a list of measured and predicted phases of these elements, in the same method. Most of those were relaxed by a learned potential and then loosely by DFT, which in a few left the potential's cell as it was.", "In our tests the cohesive energies of Th to Cm missed by up to 1 eV per atom.", "A label such as F1 counts that element's sites, in the structure's order.", "The formation energy is relative to bcc Rb, α-Np and F₂ molecules.", "Our list of phases has no other structure of this formula, so none was compared.", "A partly filled 5f shell has several states in r²SCAN, and a calculation can end in one that is up to 0.1 eV per atom above the lowest, with another gap and another ranking of the magnetic orders.", "The moments on neptunium are the spins alone, without the orbital moment, which opposes the spin and is usually as large or larger. The real moments on neptunium, and their order, may be quite different, or they may vanish.", "Neptunium has no stable isotope, so this crystal is radioactive.", "r²SCAN can choose the wrong magnetic order, or give one to a crystal that really has none."], "structure": {"cell": {"a": 10.699, "b": 7.79, "c": 9.022, "beta": 114.74}, "sites": [["Rb", "4e", 0, 0.4747, 0.25], ["Np", "4a", 0, 0, 0], ["F", "4e", 0, 0.0444, 0.25], ["F", "8f", 0.0059, 0.2735, 0.9795], ["F", "8f", 0.217, 0.0089, 0.6087]], "relaxed_in": "r²SCAN", "before_relaxation": {"source": "a calculated one from the Alexandria database", "space_group": "C2/c", "cell": {"a": 10.558, "b": 7.844, "c": 9.062, "beta": 112.69}, "sites": [["Rb", "4e", 0, 0.4754, 0.25], ["Np", "4a", 0, 0, 0], ["F", "4e", 0, 0.0441, 0.25], ["F", "8f", 0.0106, 0.2712, 0.9805], ["F", "8f", 0.216, 0.0149, 0.6012]]}}, "values": {"formation_energy_eV_per_atom": -3.703, "energy_above_hull_meV_per_atom": 72, "cohesive_energy_eV_per_atom": 5.06, "band_gap_eV": 1.94, "gap_is_direct": true, "least_direct_gap_eV": 1.94, "density_g_per_cm3": 4.06, "volume_Å3_per_atom": 24.39, "magnetic_order": "antiferromagnetic", "kind_of_order_is_decided_in_this_method": true, "net_moment_μB_per_formula_unit": 0.0, "formation_energy_with_spin_orbit_eV_per_atom": -3.702, "band_gap_with_spin_orbit_eV": 1.85, "dimensions_of_bonding": 3, "is_polar": false, "nearest_neighbours_Å": {"Np–F": 2.11, "Rb–F": 2.75}, "neighbours": {"Rb": "7 F (6 at 2.75 to 2.92 and 1 at 3.35 Å) [distorted RbF₇ pentagonal bipyramid]", "Np": "6 F (2 at 2.11, 2 at 2.14 and 2 at 2.28 Å) [NpF₆ octahedron, angles 87 to 93°]", "F1": "2 Np at 2.28 Å (163° apart) and 1 Rb at 3.35 Å", "F2": "1 Np at 2.14 Å and 2 Rb at 2.83 and 2.92 Å", "F3": "1 Np at 2.11 Å and 1 Rb at 2.75 Å"}, "lowest_mixture_of_other_formulas": [{"formula": "Rb2NpF6", "space_group": "Cmcm", "share_of_atoms": 0.514, "formation_energy_eV_per_atom": -3.629, "structure_is_by_analogy": true}, {"formula": "RbNp3F13", "space_group": "Pmc2_1", "share_of_atoms": 0.486, "formation_energy_eV_per_atom": -3.928, "structure_is_by_analogy": true}], "energy_above_that_mixture_meV_per_atom": 72}, "notes_on_the_results": {"notes": ["DFT reaches this structure both by itself and after a learned potential has taken the relaxation's first steps. No distortion of lower symmetry was looked for, except any that an order of spins or orbitals brings, so the crystal may be unstable against one.", "Through its 6 F, Np shares corners with 2 Np (Np–F–Np 163°). That count leaves out Rb.", "The relaxed crystal is itself among the listed phases, one from Alexandria.", "The band gap is direct, at the zone-boundary point k = (1, 0, 0). r²SCAN puts the filled 5f levels of neptunium too high and the empty ones too low, so the real gap may be much wider than r²SCAN's, as it was by 1.5 to 2 eV in our tests of three dioxides. Here k is in the reciprocal axes of the conventional cell."]}, "run_times": {"relaxation_and_ground_state": ["The learned potential PET-OMat, first guess at the structure, which DFT may not use (14 atoms): 17 s on 4 vCPUs (AMD EPYC).", "r²SCAN single point, 6 runs (14 atoms): from 76 s (42 k-points, spin-polarised, light settings) to 2.5 min (32 k-points, light settings) on 4 vCPUs (Intel Xeon), summing to 9.7 min.", "r²SCAN single point, 7 runs (spin-polarised): from 33 s (14 atoms, 128 k-points) to 81 s (28 atoms, 18 k-points, light settings) on 16 vCPUs, summing to 7.0 min.", "r²SCAN relaxation, 2 runs (14 atoms, spin-polarised): 38 s (18 k-points, 3 steps) and 2.6 min (32 k-points, 12 steps) on 16 vCPUs (Intel Xeon).", "r²SCAN single point with band energies, 3 runs (14 atoms, spin-polarised): from 24 s (18 k-points, bands at 14 k-points) to 1.7 min (128 k-points, bands at 124 k-points) on 16 vCPUs (Intel Xeon), summing to 3.7 min.", "r²SCAN+SOC single point with band energies (14 atoms, 18 k-points, bands at 14 k-points): 1.9 min on 16 vCPUs (Intel Xeon).", "Together these used 4.9 vCPU-hours."]}}